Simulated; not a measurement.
{"material": "amorphous SiO₂/largely crystalline HfO₂ with an oxide layer of 75% Y and 25% Gd", "family": "dipole layers between amorphous silica and largely crystalline hafnia", "design": {"dopant": "Y", "codopant": "Gd", "share": 25}, "added_cations_1e14_per_cm2": {"Gd": 1.81, "Y": 5.44}, "method": "Learned potentials made this structure. NEP89 quenched the two films, and PET-MAD relaxed them, and then, with every mass set to 25 u, melted the middle of the stack at 5000 K, held it at 3200 K for 4.5 ps, cooled it to 1400 K in 9 ps and then to 100 K, and relaxed it. r²SCAN in VASP at 420 eV (PAW, Γ point, dipole correction) then relaxed it for up to 12 steps, towards 0.12 eV/Å. Atoms tagged 0 stayed where the potentials put them, and those tagged 2 moved as one body. A threshold shift is the vacuum step of a blank, which is the same stack with a layer of HfO₂, less this stack's. The learned potential is poor for open 4f shells, so it melted Y in place of Gd, and only the DFT relaxation tells the two apart. There Gd is trivalent, with its 4f electrons held in the core, so their levels are left out of the gap. Our DFT code has no PAW file of Eu, Gd or Yb with 4f in the core, so VASP calculated these cells. The undoped ones are our DFT code's.", "check_against_measurements": "This method missed its check: for six elements, differences between mean shifts were 0.32 V off, where 0.25 was allowed and predicting no change gives 0.44. That supports a large change's direction, and not its size. The other quantities are unchecked. Measured with Gd alone, in other stacks: about −0.35 V from a cap of unknown dose, though +0.11 V without the gate's silicon overlayer (Caraveo-Frescas et al., Applied Physics Letters, 2012). Measured with Y alone, in other stacks: −0.14 V for 0.1 nm of its oxide, and −0.22 V for 0.7 nm (Zheng et al., IEEE Transactions on Electron Devices, 2022).", "limits": "There is no silicon channel, gate metal or fixed charge, and the layer was put at the interface by hand. The potentials have no explicit long-range electrostatics. PET-MAD's energies favour large dipoles more than r²SCAN's do, so it probably exaggerates differences between layers. The slab's free faces can set its gap. The melt's height is fixed by an assumed volume for each oxide, which the added thickness mostly repeats.", "note": "This is one small glass. Its step scatters from glass to glass by 0.6 to 1.2 V, depending on the layer, so only the mean of many is a prediction. A state's shares are of its weight inside VASP's PAW spheres, and another division would give other shares.", "zero_of_the_shifts": "The blank only adds HfO₂ to HfO₂, which should shift nothing, yet its vacuum step lies 0.26 ± 0.05 V from that of the stack with no layer, for an unknown cause. So the zero of these shifts is unsure by about that much, and those from the blank were mostly more negative than the measured ones.", "threshold_shift_of_all_cells_V": {"mean": -0.417, "standard_error": 0.066, "cells": 128, "mean_from_the_stack_with_no_layer": -0.152}, "r2SCAN": {"vacuum_step_hafnia_less_silica_eV": -0.795, "slab_gap_eV": 4.167, "highest_filled_state_shares": {"O": 0.94, "Si": 0.0, "Hf": 0.05, "Gd": 0.0, "Y": 0.01}, "lowest_empty_state_shares": {"O": 0.28, "Si": 0.03, "Hf": 0.33, "Gd": 0.17, "Y": 0.19}, "threshold_shift_V": -0.667, "largest_force_left_eV_per_angstrom": 0.271, "dopants": {"Gd": {"effective_coordination_number": 4.59, "oxygen_bond_angstrom": 2.243, "share_of_its_oxygens_on_Si": 0.22, "share_of_its_oxygens_on_Hf": 0.56}, "Y": {"effective_coordination_number": 5.26, "oxygen_bond_angstrom": 2.248, "share_of_its_oxygens_on_Si": 0.28, "share_of_its_oxygens_on_Hf": 0.64}}, "Si_O_Si_bridges": 45, "oxygens_on_one_Si": 6, "O_O_bonds": 0}, "structure_from_the_learned_potentials": {"cell_angstrom": [10.5, 10.5, 29.0], "elements": "O Si O O O O O O O O O O O Si Si Si O O Si Si O O O O Si Si O Si Si O Si O Si O O O O Si O Si Si O O O Si O O O O O Si O O O O O O O Si O Si O Si O O Si Si Si Si O O O Hf O O Hf Hf O O O O O O O O O O O O Hf O O O Hf O Hf O O O O O O Hf O Hf O O Hf Hf Hf O O Hf O O O Hf Hf O O O O Hf O Hf Hf O Hf O Hf O Hf O O Hf Hf O O O Hf O O O Hf O Gd Y Y O O O O O O O O Y O O Y Y Gd O Y", "tags": "01100111000100001100110111110001100100111000001010010110000111100011001111121122222111212221111211212221112211212222112211212122112221122211121211111111111111111111", "positions_angstrom": [[9.02, 7.674, 5.997], [8.289, 8.034, 12.421], [3.551, 7.911, 10.441], [6.569, 7.898, 8.607], [5.704, 0.952, 7.649], [3.171, 9.384, 12.524], [6.969, 7.088, 12.713], [2.699, 1.75, 9.567], [7.184, 9.766, 6.059], [5.627, 4.313, 5.431], [6.888, 3.154, 7.316], [1.519, 3.786, 10.441], [9.786, 10.264, 5.957], [10.114, 6.482, 6.335], [3.222, 9.884, 6.277], [6.782, 3.162, 5.688], [9.676, 7.179, 12.787], [1.827, 7.294, 13.529], [4.653, 4.762, 6.697], [9.652, 3.538, 5.972], [5.815, 5.731, 10.281], [1.125, 6.512, 10.537], [3.261, 10.345, 7.829], [5.881, 2.239, 9.706], [5.711, 6.391, 13.465], [2.551, 6.795, 9.812], [2.0, 9.88, 10.142], [0.435, 6.409, 13.436], [9.175, 4.836, 8.594], [6.327, 1.685, 5.197], [5.993, 0.391, 6.125], [7.017, 10.328, 9.835], [3.372, 9.439, 10.9], [0.166, 2.249, 5.83], [3.303, 5.57, 6.272], [0.593, 5.014, 12.508], [5.41, 5.811, 7.663], [2.508, 6.942, 6.689], [4.56, 10.488, 10.656], [4.582, 4.975, 10.992], [7.686, 8.938, 9.355], [2.224, 7.022, 8.282], [3.272, 8.268, 6.197], [9.987, 6.098, 7.927], [8.67, 9.215, 6.488], [1.891, 0.118, 5.656], [8.286, 8.298, 10.765], [4.352, 3.371, 7.533], [6.371, 1.19, 12.129], [10.084, 5.055, 5.525], [0.534, 0.724, 6.36], [9.715, 4.64, 10.113], [1.067, 7.062, 5.978], [2.219, 2.092, 12.282], [8.987, 3.074, 14.159], [8.748, 9.251, 8.109], [8.274, 3.358, 5.116], [9.363, 3.619, 7.555], [5.638, 2.512, 8.122], [4.124, 3.415, 11.104], [6.008, 0.843, 10.617], [4.561, 7.506, 13.863], [0.59, 5.005, 10.859], [4.597, 10.316, 5.557], [0.81, 0.624, 7.989], [6.348, 6.304, 8.863], [2.659, 2.732, 10.857], [3.139, 8.25, 13.767], [2.168, 0.381, 8.879], [7.698, 5.417, 8.858], [8.301, 9.244, 13.481], [3.386, 5.468, 10.03], [0.16, 7.639, 18.292], [2.71, 4.424, 15.338], [7.07, 8.9, 20.19], [1.913, 0.785, 23.451], [1.903, 10.286, 19.804], [7.362, 6.096, 19.422], [3.662, 7.183, 23.883], [3.662, 9.99, 23.824], [7.161, 9.992, 23.832], [7.164, 1.934, 23.882], [3.663, 4.741, 23.829], [0.186, 0.841, 19.961], [7.08, 3.756, 20.263], [3.604, 6.14, 20.053], [8.903, 4.788, 21.875], [2.068, 1.11, 18.023], [8.911, 7.509, 22.068], [8.912, 0.787, 23.454], [5.411, 10.036, 21.87], [0.156, 3.442, 16.267], [9.925, 5.866, 17.435], [5.488, 10.356, 19.737], [0.1, 8.652, 16.364], [1.913, 6.035, 23.456], [6.975, 3.146, 16.118], [3.073, 9.315, 14.974], [8.902, 10.036, 21.87], [0.237, 8.833, 20.126], [7.16, 4.743, 23.837], [5.412, 4.787, 21.875], [5.414, 0.786, 23.455], [1.987, 3.828, 18.208], [5.424, 4.941, 19.651], [3.636, 8.871, 20.264], [3.662, 1.931, 23.882], [0.163, 3.372, 22.356], [1.333, 5.045, 16.568], [1.824, 5.095, 19.83], [1.91, 4.783, 21.873], [7.284, 0.859, 19.555], [3.664, 8.621, 22.353], [1.913, 2.257, 22.064], [5.413, 7.508, 22.07], [1.91, 10.032, 21.869], [3.669, 7.626, 18.689], [8.861, 4.781, 19.708], [0.16, 9.991, 23.821], [0.163, 7.183, 23.882], [3.676, 0.898, 20.057], [0.159, 3.652, 20.188], [0.163, 8.62, 22.352], [0.15, 5.701, 14.859], [7.163, 3.377, 22.359], [8.973, 10.174, 19.689], [7.164, 7.185, 23.884], [3.663, 3.372, 22.355], [5.258, 8.986, 18.245], [7.331, 1.716, 17.569], [0.164, 1.932, 23.881], [8.911, 6.038, 23.459], [5.415, 2.259, 22.07], [5.234, 6.446, 18.155], [6.907, 7.705, 18.299], [5.414, 6.036, 23.46], [8.913, 2.26, 22.068], [0.161, 4.742, 23.827], [8.84, 8.603, 18.356], [3.66, 2.353, 18.637], [3.7, 3.6, 20.241], [1.912, 7.506, 22.066], [7.424, 7.495, 16.425], [7.162, 8.626, 22.356], [7.361, 0.498, 15.916], [0.656, 3.072, 14.102], [8.648, 4.573, 15.94], [7.122, 1.803, 14.15], [2.021, 8.937, 18.224], [5.311, 1.269, 18.082], [0.117, 6.178, 19.851], [4.912, 3.863, 17.986], [4.791, 5.407, 12.524], [8.636, 3.457, 18.134], [9.179, 0.742, 17.823], [1.639, 1.265, 14.856], [3.436, 0.963, 13.711], [6.197, 5.473, 14.69], [2.037, 6.445, 17.96], [4.9, 4.052, 15.711], [8.535, 9.126, 15.71], [1.624, 10.143, 16.338], [4.928, 2.217, 14.534], [0.14, 2.362, 18.334]]}, "structure_after_r2SCAN": {"cell_angstrom": [10.5, 10.5, 29.0], "elements": "O Si O O O O O O O O O O O Si Si Si O O Si Si O O O O Si Si O Si Si O Si O Si O O O O Si O Si Si O O O Si O O O O O Si O O O O O O O Si O Si O Si O O Si Si Si Si O O O Hf O O Hf Hf O O O O O O O O O O O O Hf O O O Hf O Hf O O O O O O Hf O Hf O O Hf Hf Hf O O Hf O O O Hf Hf O O O O Hf O Hf Hf O Hf O Hf O Hf O O Hf Hf O O O Hf O O O Hf O Gd Y Y O O O O O O O O Y O O Y Y Gd O Y", "tags": "01100111000100001100110111110001100100111000001010010110000111100011001111121122222111212221111211212221112211212222112211212122112221122211121211111111111111111111", "positions_angstrom": [[9.02, 7.674, 5.997], [8.121, 8.104, 12.394], [3.508, 7.87, 10.495], [6.569, 7.898, 8.607], [5.704, 0.952, 7.649], [3.048, 9.391, 12.523], [6.749, 7.214, 12.677], [2.709, 1.761, 9.533], [7.184, 9.766, 6.059], [5.627, 4.313, 5.431], [6.888, 3.154, 7.316], [1.508, 3.81, 10.441], [9.786, 10.264, 5.957], [10.114, 6.482, 6.335], [3.222, 9.884, 6.277], [6.782, 3.162, 5.688], [9.487, 7.206, 12.65], [1.594, 7.32, 13.518], [4.653, 4.762, 6.697], [9.652, 3.538, 5.972], [5.802, 5.704, 10.274], [1.122, 6.498, 10.534], [3.261, 10.345, 7.829], [5.813, 2.243, 9.704], [5.521, 6.494, 13.446], [2.541, 6.766, 9.802], [1.97, 9.867, 10.124], [0.194, 6.453, 13.385], [9.175, 4.836, 8.594], [6.327, 1.685, 5.197], [5.993, 0.391, 6.125], [6.981, 10.369, 9.758], [3.322, 9.41, 10.908], [0.166, 2.249, 5.83], [3.303, 5.57, 6.272], [0.447, 5.05, 12.489], [5.41, 5.811, 7.663], [2.508, 6.942, 6.689], [4.524, 10.414, 10.595], [4.532, 4.981, 10.96], [7.65, 8.968, 9.327], [2.224, 7.022, 8.282], [3.272, 8.268, 6.197], [9.987, 6.098, 7.927], [8.67, 9.215, 6.488], [1.891, 0.118, 5.656], [8.179, 8.353, 10.752], [4.352, 3.371, 7.533], [6.265, 1.159, 12.07], [10.084, 5.055, 5.525], [0.534, 0.724, 6.36], [9.694, 4.622, 10.108], [1.067, 7.062, 5.978], [2.088, 2.01, 12.173], [8.491, 3.224, 14.02], [8.748, 9.251, 8.109], [8.274, 3.358, 5.116], [9.363, 3.619, 7.555], [5.638, 2.512, 8.122], [4.072, 3.426, 11.137], [5.932, 0.817, 10.563], [4.315, 7.522, 13.924], [0.558, 5.006, 10.855], [4.597, 10.316, 5.557], [0.81, 0.624, 7.989], [6.348, 6.304, 8.863], [2.623, 2.723, 10.837], [2.9, 8.276, 13.775], [2.168, 0.381, 8.879], [7.698, 5.417, 8.858], [8.143, 9.29, 13.467], [3.388, 5.433, 9.917], [-0.47, 7.649, 18.147], [2.187, 4.427, 15.252], [6.423, 8.939, 19.982], [1.272, 0.84, 23.238], [1.285, 10.327, 19.62], [6.751, 6.114, 19.154], [3.021, 7.239, 23.67], [3.02, 10.046, 23.611], [6.519, 10.048, 23.618], [6.522, 1.989, 23.669], [3.021, 4.796, 23.616], [-0.449, 0.86, 19.758], [6.438, 3.808, 20.051], [2.98, 6.181, 19.869], [8.261, 4.843, 21.662], [1.463, 1.127, 17.843], [8.27, 7.564, 21.854], [8.27, 0.842, 23.241], [4.77, 10.091, 21.657], [-0.389, 3.464, 16.108], [9.318, 5.846, 17.31], [4.853, 10.41, 19.547], [-0.492, 8.607, 16.245], [1.271, 6.091, 23.243], [6.42, 3.254, 16.021], [2.722, 9.34, 14.97], [8.26, 10.092, 21.656], [-0.406, 8.874, 19.938], [6.519, 4.798, 23.624], [4.77, 4.842, 21.661], [4.772, 0.841, 23.242], [1.379, 3.837, 18.067], [4.804, 4.986, 19.456], [3.008, 8.93, 20.078], [3.021, 1.987, 23.668], [-0.478, 3.427, 22.142], [0.786, 5.052, 16.449], [1.2, 5.133, 19.657], [1.269, 4.838, 21.66], [6.677, 0.875, 19.361], [3.023, 8.676, 22.14], [1.272, 2.312, 21.851], [4.771, 7.564, 21.857], [1.268, 10.087, 21.655], [3.04, 7.664, 18.533], [8.244, 4.82, 19.507], [-0.481, 10.046, 23.608], [-0.478, 7.239, 23.668], [3.045, 0.949, 19.86], [-0.469, 3.699, 19.99], [-0.478, 8.676, 22.138], [-0.262, 5.783, 14.774], [6.521, 3.432, 22.145], [8.353, 10.194, 19.499], [6.522, 7.24, 23.671], [3.022, 3.428, 22.142], [4.602, 9.04, 18.075], [6.724, 1.789, 17.427], [-0.477, 1.987, 23.667], [8.27, 6.093, 23.246], [4.773, 2.314, 21.856], [4.603, 6.495, 17.969], [6.251, 7.766, 18.119], [4.772, 6.092, 23.246], [8.271, 2.316, 21.854], [-0.48, 4.797, 23.614], [8.213, 8.608, 18.188], [3.036, 2.4, 18.458], [3.088, 3.646, 20.043], [1.271, 7.561, 21.853], [6.709, 7.731, 16.237], [6.521, 8.681, 22.142], [6.731, 0.641, 15.747], [0.181, 3.092, 13.984], [8.093, 4.654, 15.766], [6.651, 1.996, 14.036], [1.389, 8.938, 18.096], [4.707, 1.341, 17.925], [-0.496, 6.218, 19.695], [4.282, 3.915, 17.798], [4.609, 5.532, 12.47], [8.048, 3.441, 17.995], [8.558, 0.718, 17.6], [1.132, 1.256, 14.71], [3.038, 0.966, 13.78], [6.016, 5.511, 14.621], [1.417, 6.472, 17.804], [4.426, 4.213, 15.561], [7.975, 9.308, 15.702], [1.048, 10.094, 16.178], [4.452, 2.407, 14.364], [-0.476, 2.375, 18.15]]}, "run_times": ["melt and quench of 2 cells with the learned potential PET-MAD, 64 runs (164 atoms): 2,762 to 4,802 s each on 4 vCPUs (AMD EPYC, Intel Xeon).", "r²SCAN relaxation in VASP, 128 runs (164 atoms): 996 to 7,577 s each on 16 vCPUs (AMD EPYC, Intel Xeon).", "HSE06 single point in VASP, 4 runs (164 atoms): 1,537 to 2,194 s each on 16 vCPUs (AMD EPYC, Intel Xeon)."]}